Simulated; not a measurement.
{"formula": "V5MoFe2", "space_group": "I4/mmm", "property": "surface energy and work function", "of": {"face": "(1 0 1)", "terminations": ["V3Fe, with V2MoFe at 2.11 Å beneath it as cut", "V2MoFe, with V3Fe at 2.11 Å beneath it as cut"]}, "method": {"name": "r²SCAN on a slab", "program": "dft", "known_error": "In our r²SCAN tests on four faces of Fe and Ni, work functions were 0.25 to 1.0 eV too low, and Fe's mean surface energy matched measurement; other magnets' are untested."}, "notes": ["The slab was started in the crystal's magnetic order, and no other was tried at the face.", "The surface stress is rough: in our test on one face of a metal, it went from 0.8 to 1.9 N/m with the mesh and the thickness.", "The moments are sizes, for each element's outermost atoms, however deep those lie. Each is within a sphere whose radius is about 0.4 of its atom's shortest bond, so a change in that bond at the face changes the value by that alone.", "The cut breaks 24.1 V–V (2.57 to 3.00 Å), 20.0 V–Fe (2.57 to 2.96 Å), 12.0 V–Mo (2.57 to 3.00 Å), 4.0 Fe–Fe (3.00 Å) and 4.0 Mo–Fe (2.96 Å) bonds per nm², for the two new faces together.", "The slab's two sides differ, so its energy and stress are their means, and any pair of numbers is in the order of the terminations.", "The slab is bare and stoichiometric. A learned potential (PET-OMat) chose its cut and starting positions, from which r²SCAN relaxed it, with its middle held. A reconstruction may have been missed, and no other thickness was tried.", "The remaining notes are on the crystal's structure and ground state.", "r²SCAN puts the magnetic metals Cr, Fe and Co too low in energy beside many of their compounds, so one that has been made can seem unstable, most of all where that element is among its competing phases.", "r²SCAN can give a metal moments that are too large, or that the real one lacks, and can choose the wrong order."], "structure": {"cell": {"a": 5.921, "c": 5.99}, "sites": [["V", "2a", 0, 0, 0], ["V", "8f", 0.25, 0.25, 0.25], ["Mo", "2b", 0, 0, 0.5], ["Fe", "4c", 0, 0.5, 0]], "relaxed_in": "r²SCAN", "starting_structure": "a calculated one from the Alexandria database", "slab": {"atoms": 24, "thickness_A": 12.6, "surface_cell": {"a": 5.15, "b": 5.15, "gamma": 109.8}}}, "values": {"mean_surface_energy_J_per_m2": 2.68, "work_function_eV": [4.47, 4.49], "mean_tensile_surface_stress_averaged_over_directions_N_per_m": 1.1, "outer_atoms_move_out_from_slab_middle_A": [{"V": 0.0, "Fe": -0.11}, {"Mo": 0.0, "Fe": -0.12, "V": -0.03}], "moment_within_spheres_of_topmost_atoms_μB": [{"V": 1.64, "Fe": 2.64, "Mo": 0.51}, {"V": 1.55, "Fe": 2.65, "Mo": 0.68}], "their_moment_within_spheres_in_the_crystal_μB": [{"V": 0.95, "Fe": 2.2, "Mo": 0.43}, {"V": 0.98, "Fe": 2.2, "Mo": 0.43}]}, "ground_state": {"method": "r²SCAN", "program": "dft", "energy_above_hull_meV_per_atom": 24, "magnetic_order": "ferrimagnetic"}, "run_times": {"this_property": ["The learned potential PET-OMat, first guess at the structure, which DFT may not use (8 atoms): 9 s on 4 vCPUs (AMD EPYC).", "The learned potential PET-OMat, screening and relaxations of candidate slabs, 3 runs (at most 96 atoms): from 19 s (1 face) to 78 s (12 faces) on 16 vCPUs, summing to 2.0 min.", "r²SCAN relaxation in a fixed cell, 3 runs (49 k-points, spin-polarised, cell with vacuum, 5 steps): from 98 s to 3.2 min (both of those: 24 atoms) on 16 vCPUs (Intel Xeon), summing to 6.6 min.", "r²SCAN single point, 6 runs (spin-polarised): from 51 s (8 atoms, 1,936 k-points) to 2.4 min (24 atoms, 121 k-points, cell with vacuum) on 16 vCPUs, summing to 7.0 min.", "Together these used 4.2 vCPU-hours.", "These runs were for 3 cuts of its faces together."]}}